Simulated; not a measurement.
{"step": "SiH2I2* → SiH2I* + I*", "covered_by": "Cl*, 14 in the cell, or 8.9 a nm²", "face": "IrSi(011)", "about": "Part of a network of reactions for the thermal atomic layer deposition of IrSi on itself. The slab was cut from the crystal at rev-vdW-DF2's lattice (a = 5.556, b = 3.295, c = 6.265 Å), and is 7.4 Å thick, with its lowest 50% of atoms held and Si outermost. In rev-vdW-DF2 it had the lowest surface energy, by only 1 to 3%, of 38 endings of 9 low-index faces that aren't polar, each in its smallest cell, at chemical potentials midway between those of the film's equilibria with its two neighbouring solids. In rev-vdW-DF2's tests of this slab with Cl, CO and an adatom, a finer k-mesh than the energies' moved an energy of adsorption by up to 0.03 eV (1.6%), and more held layers by 0.07 eV (4.1%), where the percentages are of those energies' mean size.", "method": "Plane-wave PAW DFT in our DFT code. rev-vdW-DF2 made the structures and vibrations, from starts that learned potentials proposed, and r²SCAN+rVV10, optB88-vdW and RPBE are single points on those structures. optB88-vdW is close kin to rev-vdW-DF2, so their agreement shows little. RPBE has no dispersion, so it binds large fragments too weakly, to the slab and to each other. A star marks what is adsorbed. Energies are electronic, with no zero-point energy unless they say so. PET-MAD ran with D3 dispersion. The slab is Ir48Si48, with its lowest 48 atoms held, in a cell of 1.57 nm² by 25 Å, with a dipole correction. Its k-mesh is 2×2 shifted for structures and 2×2 shifted for energies, which are extrapolated from a Gaussian smearing of 0.2 eV. Each energy had a search for lower electronic states. rev-vdW-DF2's also tested for a magnet, and the other methods have spin only where it found one. In a bond or a structure the slab's atoms are marked (s) and the layer's (l), and z is from the slab's highest atom under the layer alone. Atoms count as bonded within 1.22 times the sum of their covalent radii plus 0.1 Å, and hollows of different stacking aren't told apart. Wavenumbers are with the slab held still, so by the reduced mass the stretch of a bond to one of its atoms is too low, by up to about half where that atom is much the lighter. The layer is held still too, so the stretch of a heavy atom's bond to one of its light atoms can be several times too low. The layer's copies are spectators, and whatever the equation names is added to them. Every structure has that same count, which stay whole on the slab but are arranged anew, and its energy is taken against the layer alone, as its own search arranged it, which needn't be the lowest way. What is added can squeeze the spectators into the rest of a small cell, which can cost more than on a wide face at this coverage. Only a metal atom that is added, bare or in a complex, may bond to spectators, and not if one of its ligands is their like. Any other bond to one counts as another species, and so as another step. Whether such a layer would form, or last at a process's temperature, isn't tested here. Each reactant and product is at its lowest found, in a cell of its own with the whole layer. But SiH2I2* was sought by landing the free molecule, so a lower form may lie behind a barrier. A path may pass through such a form, and the values still count from the given one.", "the_layer_alone_in_rev-vdW-DF2": {"copies_by_their_bonds": {"Cl to 1 Si": 8, "Cl to 2 Ir": 6}}, "search": "The learned potential PET-MAD began 36 scans and 80 guesses with the bonds half made, tried tops in 144 further arrangements of the spectators, and refined the lowest. DFT tried 1 of its lowest paths, and a lower one may exist. Moves between sites, of the spectators too, are taken to be faster than the step.", "known_errors": ["Against 15 barriers of small molecules on Ru, Rh, Ir and NiAl, derived from measurements (three are those of functionals that match molecular beams, one of them RPBE), the mean absolute error was 0.41 eV (46% of the mean size) in rev-vdW-DF2, 0.50 (55%) in r²SCAN+rVV10, 0.35 (39%) in optB88-vdW and 0.16 (18%) in RPBE. On average rev-vdW-DF2 put the 7 from the gas 0.56 eV (77%) too low, the 5 splittings on the surface 0.29 eV (31%) too low and the 3 recombinations 0.28 eV (22%) too high. In rev-vdW-DF2, 29 differences between them of over 0.2 eV (0.87 on average) were 58% off, and 86% had the right sign. So rev-vdW-DF2 missed our pass mark (0.2 eV and 25%, with differences under 50% off and 85% right in sign). RPBE met it. Trends between faces are barely tested. No measured case had a halogen, a precursor or a large ligand, or was on Mo or a silicide.", "That check is of clean faces. Among spectators only two values were checked, water's binding among O on Ru and CO's barrier to burning among O on Rh (with 0.44 of a layer, against the measured 0.5), and the mean absolute error was 0.18 eV (20% of the mean size) in rev-vdW-DF2, 0.33 (37%) in r²SCAN+rVV10, 0.18 (21%) in optB88-vdW and 0.27 (30%) in RPBE. These are too few for a pass.", "A lower arrangement may exist. A fragment that is no step's reactant has seldom had such a start.", "Of 161 random states and tops on covered faces, a search twice as long from another seed found one lower by over 0.1 eV for 29 (18%), by 1.12 eV at most, and only a higher one for 25. It found one for 1 of the 2 that had none.", "In 14 random cases with no spin in the narrower cells, VASP's r²SCAN+rVV10 gave the saddles' heights over their two ends within 0.008 eV of this program's on average (1.0% of their mean size), and 0.04 eV at worst."], "outcome": "The top is a saddle that was converged on DFT's forces, with a negative curvature along its mode. DFT relaxations from its two sides gave the structures before and after it. Those could stop at 0.05 eV/Å, so either may be a shelf and no true minimum. It's the highest point of a path of several stages, not all of which DFT followed.", "top_above_the_reactants_eV": {"covered": {"rev-vdW-DF2": 0.65, "r²SCAN+rVV10": 0.57, "optB88-vdW": 0.99, "RPBE": 2.21, "range": "1.64 eV, 148% of their mean size (0.42 eV without RPBE)"}}, "top_above_the_free_molecule_eV": {"covered": {"rev-vdW-DF2": 0.22, "r²SCAN+rVV10": 0.14, "optB88-vdW": 0.4, "RPBE": 2.44, "range": "2.30 eV, 287% of their mean size (0.26 eV without RPBE)", "signs": "agree"}}, "top_above_the_products_eV": {"covered": {"rev-vdW-DF2": 2.03, "r²SCAN+rVV10": 2.15, "optB88-vdW": 1.92, "RPBE": 1.59, "range": "0.56 eV, 29% of their mean size (0.23 eV without RPBE)"}}, "reaction_energy_eV": {"covered": {"rev-vdW-DF2": -1.39, "r²SCAN+rVV10": -1.59, "optB88-vdW": -0.93, "RPBE": 0.62, "range": "2.21 eV, 195% of their mean size (0.66 eV without RPBE)", "signs": "differ, but only by RPBE's"}, "clean": {"rev-vdW-DF2": -1.94, "r²SCAN+rVV10": -2.22, "optB88-vdW": -1.77, "RPBE": -1.88}}, "rates": {"about": "By transition-state theory, at kT/h over the highest in free energy of the top and the two sides, with no tunnelling, diffusion or count of equivalent paths. Where two fragments meet, a constant is per site, and is to be multiplied by both coverages. The adsorbate's atoms vibrate harmonically on a rigid slab, with imaginary modes and those under 50 cm⁻¹ raised to that, which understates the entropy of what is loosely bound. They leave out the layer's own vibrations and the entropy of its arrangements.", "°C": [200, 300, 400], "forward": {"rev-vdW-DF2_zero_point_change_to_the_top_eV": -0.04, "rev-vdW-DF2_prefactor_over_the_top_at_300_°C_per_s": "3.7e+11", "log10_rate_constant_per_s": {"rev-vdW-DF2": [5.1, 6.2, 7.0], "r²SCAN+rVV10": [5.9, 6.9, 7.6], "optB88-vdW": [1.4, 3.2, 4.5], "RPBE": [-11.5, -7.5, -4.6], "range": [17.4, 14.4, 12.2], "range_without_RPBE": [4.5, 3.7, 3.1]}}, "backward": {"rev-vdW-DF2_zero_point_change_to_the_top_eV": -0.02, "rev-vdW-DF2_prefactor_over_the_top_at_300_°C_per_s": "3.2e+13", "log10_rate_constant_per_s": {"rev-vdW-DF2": [-7.9, -4.2, -1.5], "r²SCAN+rVV10": [-9.2, -5.2, -2.4], "optB88-vdW": [-6.7, -3.2, -0.7], "RPBE": [-3.2, -0.2, 1.9], "range": [6.0, 5.0, 4.3], "range_without_RPBE": [2.5, 2.0, 1.7]}}, "from_the_gas": {"about": "Of an ideal gas that is trapped at every collision, and then either leaves or takes this step, on 15 sites a nm². It assumes a free way to where the path begins, which may be a ready hole in the layer, so the real chance may be orders of magnitude lower.", "collisions_per_site_and_s_at_10_Pa": [4800.0, 4400.0, 4000.0], "log10_chance_per_collision_if_the_way_in_is_free": {"rev-vdW-DF2": [-7.8, -7.3, -6.8], "r²SCAN+rVV10": [-6.9, -6.5, -6.2], "optB88-vdW": [-9.7, -8.8, -8.2], "RPBE": [-31.4, -26.8, -23.4], "range": [24.5, 20.3, 17.2], "range_without_RPBE": [2.8, 2.3, 2.0]}}}, "in_rev-vdW-DF2": {"apart": {"SiH2I2*": "it lies clear of the slab", "I*": "I to 2 Ir", "SiH2I*": "Si to 2 Ir; H to 1 Ir; I to 2 Ir"}, "along_the_path": {"before": {"eV_against_the_top_on_the_structures_mesh": -0.27, "parting_I1–Si2_Å": 2.6, "bonded": "I to 1 Si; Si to 1 Ir; H to 1 Ir"}, "top": {"eV_against_the_top_on_the_structures_mesh": 0.0, "parting_I1–Si2_Å": 2.94, "bonded": "I to 1 Si; Si to 1 Ir; H to 1 Ir"}, "after": {"eV_against_the_top_on_the_structures_mesh": -0.6, "parting_I1–Si2_Å": 3.7, "bonded": "I to 1 Si; Si to 2 Ir; H to 1 Ir"}}, "at_the_top": {"bonds_to_the_slab_Å": {"I1–Si(s)": [2.55], "Si2–Ir(s)": [2.39], "H4–Ir(s)": [1.67]}, "own_bonds_Å": {"I1–Si2": 2.94, "Si2–H3": 1.47, "Si2–H4": 1.84, "Si2–I5": 2.49}, "bader_charge_e": 0.31, "bader_charges_e": {"I1": -0.31, "Si2": 1.72, "H3": -0.57, "H4": -0.15, "I5": -0.37}, "work_function_eV": {"the_layer_alone": 5.97, "with_it": 5.66}, "wavenumbers_cm-1": "137i 47 57 69 81 96 134 255 365 392 560 682 777 1834 2262", "to_the_nearest_spectators_Å": ["H3–Cl(l) 2.57", "I5–Cl(l) 3.41", "I1–Cl(l) 3.46"]}}, "notes": ["SiH2I2* is bound differently on the clean face (I to 1 Si), so the two faces' values are of unlike states.", "On the clean face, the saddle's mode hardly changes the reacting Si–I distance, so it's mainly another motion, such as a turn, a slide or an approach to the slab.", "The two faces' tops are bound in unlike ways, so their difference includes a change of path.", "In RPBE the reactant lies above the free molecule at this structure, so barriers and rates from that state mean little there."], "doubts": ["The barrier to getting through the layer from the gas has no estimate here, and may be what limits this step.", "Some of these results are doubtful; see the notes after them."], "notes_on_the_results": {"doubts": ["On PET-MAD 7 of 56 starts of SiH2I2* broke up, so it may split where it reaches the slab, as most of those starts put it in a ready hole in the layer. Its state is only the lowest that stayed whole.", "In rev-vdW-DF2 1 of 5 starts of SiH2I2* on the clean face didn't stay as they were. The lowest of those became SiHI2* + H*, 1.28 eV below the given state, which may be short-lived.", "On PET-MAD 29 of 112 starts of SiH2I2* on the clean face broke up, so it may split as it lands. Its state is only the lowest that stayed whole.", "In rev-vdW-DF2 1 of 4 starts of SiH2I* on the clean face didn't stay as they were. The lowest of those became SiH2* + I*, 0.14 eV below the given state, which may be short-lived."]}, "run_times": ["a search for a fragment's layers with the learned potential PET-MAD (120 atoms): 4,595 s on 16 vCPUs (AMD EPYC).", "anneals by molecular dynamics, and relaxations with a learned potential, and not DFT (110 atoms): 106 s on one shared H100.", "relaxations with a learned potential, and not DFT (110 atoms): 1 s on one shared H100.", "rev-vdW-DF2 relaxation of a slab in our DFT code, 5 runs (110 atoms): 137 to 169 s each on 16 vCPUs (AMD EPYC).", "rev-vdW-DF2 single point on a slab in our DFT code, with a search for lower electronic states, 4 runs (110 to 115 atoms): 48 to 576 s each on 16 vCPUs (AMD EPYC, Intel Xeon).", "a search for a fragment's poses with the learned potential PET-MAD (101 atoms): 644 s on 16 vCPUs (AMD EPYC).", "a search for a step's saddles with the learned potential PET-MAD, 2 runs (101 to 115 atoms): 1,953 to 5,874 s each on 16 vCPUs (Intel Xeon).", "a search for a fragment's poses among spectators with the learned potential PET-MAD (115 atoms): 282 s on 16 vCPUs (AMD EPYC).", "rev-vdW-DF2 search for a saddle and its ends in our DFT code, with the learned potential PET-MAD choosing the steps (115 atoms): 961 s on 16 vCPUs (Intel Xeon).", "r²SCAN+rVV10 single point on a slab in our DFT code, with a search for lower electronic states, 2 runs (110 to 115 atoms): 424 to 504 s each on 16 vCPUs (Intel Xeon).", "optB88-vdW single point on a slab in our DFT code, with a search for lower electronic states, 2 runs (110 to 115 atoms): 41 to 51 s each on 16 vCPUs (AMD EPYC).", "RPBE single point on a slab in our DFT code, with a search for lower electronic states, 2 runs (110 to 115 atoms): 31 to 131 s each on 16 vCPUs (AMD EPYC, Intel Xeon).", "rev-vdW-DF2 force constants of an adsorbate by finite differences in our DFT code (115 atoms): 1,112 s on 16 vCPUs (Intel Xeon)."]}